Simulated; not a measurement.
{"formula": "TiV5W4", "space_group": "P4/mmm", "property": "optical response and colour of a metal", "method": {"name": "r²SCAN", "program": "dft", "known_error": "In our tests on 21 metals, its reflectance near 633 nm missed the measured one by 4 percentage points in the median, but by 19 to 28 in copper, TiN and AuAl₂, and in an earlier test by 38 in VN."}, "notes": ["The spectrum is that of independent particles, without local fields or spin–orbit coupling. The free electrons' damping isn't calculated, but taken as 0.1 eV. The transitions between bands are smeared by 0.1 eV, and their lifetimes, which would smooth peaks and dips, are left out.", "A reflectance is a flat surface's at normal incidence, and the colour is that of its mirror reflection in daylight. They and ε are means over polarisations. The film is free-standing and has that mean ε, and the sunlight is AM1.5G. The sphere is far smaller than the wavelength, and a value for a range is a mean over photon energy. The dip is the lowest clear local minimum from 390 to 750 nm, and its place is only rough.", "These are the figures of the magnetic order that is given, and can change much with that order. The plasma energy and colour can be far off if the moments are false.", "The lowest plasmon is taken as the first energy at which ε₁ rises through zero with an ε₂ under 2, or under 5 if that zero is sharp. The strongest peak of energy loss can lie far higher. Over 8 eV ε₁ often grazes zero, so the plasmon can be many eV wide, and another zero could have counted. Its energy hasn't been tested against measurement.", "The remaining notes are on the crystal's structure and ground state.", "r²SCAN can give a metal moments that are too large, or that the real one lacks, and can choose the wrong order."], "caution": "The crystal's structure or ground state is in some doubt; see the notes after the results.", "values": {"unscreened_plasma_energy_of_free_electrons_eV": 5.57, "least_unscreened_plasma_energy_over_polarisations_eV": 3.87, "polarisation_of_plasmon_and_onset": "across c", "lowest_plasmon_eV": 16.28, "interband_onset_eV": null, "reflectance_percent": {"450 nm": 53, "550 nm": 54, "633 nm": 54, "650 nm": 54}, "permittivity_at_633_nm": {"ε1": 1.7, "ε2": 22}, "dip_in_reflectance": {"wavelength_nm": 410, "reflectance_percent": 52}, "interband_ε2": {"0.5 eV": 112, "0.75 eV": 60, "1 eV": 44, "1.25 eV": 28, "1.5 eV": 22, "2 eV": 22, "3 eV": 20, "5 eV": 19}, "colour_CIELAB": {"L*": 79, "a*": 0, "b*": 1, "C*": 1}, "sunlight_absorbed_by_an_opaque_piece_percent": 36, "daylight_through_a_10_nm_film_percent": 19, "width_of_hyperbolic_range_eV": 0.0, "absorption_of_a_small_sphere_in_water_um2_per_um3": {"400 to 700 nm": 11, "700 to 1350 nm": 4.7}, "mean_interband_ε2_from_800_to_2500_nm": 48}, "structure": {"cell": {"a": 3.075, "c": 15.488}, "sites": [["Ti", "1a", 0, 0, 0], ["V", "1d", 0.5, 0.5, 0.5], ["V", "2h", 0.5, 0.5, 0.1076], ["V", "2h", 0.5, 0.5, 0.3026], ["W", "2g", 0, 0, 0.2025], ["W", "2g", 0, 0, 0.4013]], "relaxed_in": "r²SCAN", "starting_structure": "a calculated one from the Alexandria database"}, "ground_state": {"method": "r²SCAN", "program": "dft", "energy_above_hull_meV_per_atom": 31, "magnetic_order": "ferromagnetic", "kind_of_order_is_decided_in_this_method": false}, "notes_on_the_results": {"notes": ["The free electrons' plasma energy is 5.57 eV (6.3 across c and 3.9 along c). The plasmon is given for light polarised across c, where the crystal conducts best. That polarisation's ε₁ first rises through zero at 1.82 eV, but with an ε₂ of 21 that is too damped to count as a plasmon. The lowest zero that is sharp, or has little loss, is the plasmon at 16.28 eV.", "Up to 8 eV, the mean ε₂ of the transitions between bands has a local peak of 21 at 4.8 eV. For light polarised across c, the ε₂ of the transitions between bands is already over 1 at 0.3 eV, the lowest energy that is looked at, so no onset is given. A clear window, in which it stays under 1 just above the plasmon, is looked for only where the plasmon lies under 5 eV.", "The absorption of a small sphere of it in water has no strong, clear peak between 0.5 and 5 eV, but rises to 26 μm² per μm³ by 5 eV. The sphere's plasmon needs ε₁ near −3.5 and a small ε₂.", "From 3.49 eV to 3.69 eV, ε₁ is negative for one polarisation and positive for another, and that is the widest of several such stretches. But to count as hyperbolic it has to be larger in size than ε₂ in both, and no such range is 0.05 eV wide. Within that stretch it comes nearest at 3.61 eV, where ε is −1.0 + 21i across c and 1.0 + 22i along c.", "The remaining notes are on the crystal's structure and ground state.", "The magnetic order is undecided, since the lowest states are too close to rank with confidence."]}, "run_times": {"this_property": ["r²SCAN single point with independent-particle optics (10 atoms, 576 k-points, 288-point k-mesh for the optics, 166 bands, k·p interpolation between the k-points, spin-polarised): 4.2 min on 4 vCPUs (AMD EPYC)."]}}